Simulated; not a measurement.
{"formula": "Rb2UPo3", "space_group": "C2/m", "property": "electric field gradients and quadrupole couplings", "method": {"name": "r²SCAN+rVV10", "program": "dft", "known_error": "In our tests on 74 crystals, none a known magnet or with a U, 83 quadrupole couplings lay typically 10% from the measured ones, but small ones can be far off, and in four salts with nearly degenerate d orbitals Fe's Mössbauer splittings were mostly 1.6 to 3 times too large."}, "notes": ["The gradients are for atoms at rest. Vzz is the tensor's principal value of largest size. A coupling is the size of eQVzz/h, for the isotope's tabulated quadrupole moment Q (Stone, IAEA, INDC(NDS)-0833, 2021). A site's number counts its element's sites in the structure's order.", "Spin–orbit coupling is left out, which can move the gradients at and beside U and Po. In our tests it moved some heavy elements' by next to nothing, and Bi's in Bi₂Se₃ by over half.", "We haven't compared a gradient at Po1 and Po2 with measurement, so the known error doesn't cover it.", "The remaining notes are on the crystal's structure and ground state.", "Nearly all the compounds of Po from which the hull is built are copies of like elements' compounds, so a missing competing phase is likelier than usual.", "A partly filled 5f shell has several states in r²SCAN, and a calculation can end in one that is up to 0.1 eV per atom above the lowest, with another gap and another ranking of the magnetic orders.", "The ground state's moments on uranium are the spins alone, without the orbital moments that spin–orbit coupling brings. The real moments on uranium, and their order, may be quite different, or they may vanish.", "Without spin–orbit coupling, the gap in r²SCAN+rVV10 of a compound of Pb, Bi or Po can be far wider than the real one, as it is in PbTe and Bi₂Te₃.", "r²SCAN+rVV10 can choose the wrong magnetic order, or give one to a crystal that really has none."], "caution": "The crystal's structure or ground state is in some doubt; see the notes after the results.", "structure": {"cell": {"a": 8.314, "b": 14.358, "c": 9.048, "beta": 107.93}, "sites": [["Rb", "2a", 0, 0, 0], ["Rb", "2d", 0, 0.5, 0.5], ["Rb", "4g", 0, 0.3488, 0], ["U", "4h", 0, 0.1683, 0.5], ["Po", "4i", 0.1979, 0, 0.7054], ["Po", "8j", 0.2414, 0.1869, 0.2871]], "relaxed_in": "r²SCAN+rVV10", "starting_structure": "a guess, made by putting other elements into another crystal's structure, with its cell estimated from like compounds, by learned potentials and a fit to DFT's volumes"}, "values": {"sites": {"Rb1": {"Vzz_1e21_V_per_m2": -4.58, "asymmetry": 0.23, "Vzz_axis": "at 13° to its shortest bond (to Po)", "isotope": "87Rb", "quadrupole_coupling_size_MHz": 14.8, "highest_NQR_line_MHz": 7.46}, "Rb2": {"Vzz_1e21_V_per_m2": 2.03, "asymmetry": 0.19, "Vzz_axis": "at 64° to its shortest bond (to Po)", "isotope": "87Rb", "quadrupole_coupling_size_MHz": 6.55, "highest_NQR_line_MHz": 3.29}, "Rb3": {"Vzz_1e21_V_per_m2": -3.23, "asymmetry": 0.42, "Vzz_axis": "at 40° to its shortest bond (to Po)", "isotope": "87Rb", "quadrupole_coupling_size_MHz": 10.4, "highest_NQR_line_MHz": 5.37}, "U": {"Vzz_1e21_V_per_m2": null}, "Po1": {"Vzz_1e21_V_per_m2": 16.9, "asymmetry": 0.78}, "Po2": {"Vzz_1e21_V_per_m2": 16.4, "asymmetry": 0.76}}}, "ground_state": {"method": "r²SCAN+rVV10", "program": "dft", "energy_above_hull_meV_per_atom": 0, "magnetic_order": "antiferromagnetic"}, "notes_on_the_results": {"notes": ["In 10²¹ V/m², Vzz comes out as −9.65 (asymmetry 0.13) at U. That isn't given as a value, since the f shell may be partly filled, and this calculation can't be relied on for which of its orbitals are filled.", "The gradients are those of the magnetic state, whose order, uneven filling of the orbitals or slight distortion can give a site a gradient or an asymmetry that the structure's symmetry forbids. Where it makes a site's atoms differ, the largest is given. Vzz runs from −16.2 to +16.4 at Po2. An NQR line leaves out the hyperfine field of that order, which would split it.", "The remaining notes are on the crystal's structure and ground state.", "The ground state's band edges weren't searched for again with spin–orbit coupling, so its gap with that may be too wide."]}, "run_times": {"this_property": ["r²SCAN+rVV10 single point with electric field gradients (24 atoms, 48 k-points, spin-polarised): 4.2 min on 16 vCPUs (Intel Xeon)."]}}